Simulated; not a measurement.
{"formula": "ScV3O9", "space_group": "C2/c", "property": "effective masses", "method": {"name": "r²SCAN without spin–orbit coupling or phonons, as the bare bands' conductivity masses, averaged over each edge's carriers at 300 K", "program": "The DFT code and BoltzTraP2 26.3.1", "known_error": "We have no test on bands as narrow as its holes', whose masses depend strongly on the functional, and whose real carriers often hop as small polarons, while in our tests the electrons' masses of 12 semiconductors were 8% off HSE06's."}, "notes": ["A carrier's mass is the harmonic mean over directions.", "The distance to the next band is the least at one k-point, among the states within 0.1 eV of the edge.", "Coordinates of k are in the reciprocal axes of the conventional cell.", "The remaining notes are on the crystal's structure and ground state.", "In our tests on thirteen oxides of pentavalent V, the gap in r²SCAN was from 13% narrower than the measured one to 30% wider, and more often wider."], "structure": {"cell": {"a": 14.39, "b": 7.134, "c": 10.293, "beta": 125.99}, "sites": [["Sc", "4c", 0.25, 0.25, 0], ["V", "4e", 0, 0.4683, 0.25], ["V", "8f", 0.1172, 0.1023, 0.1774], ["O", "4a", 0, 0, 0], ["O", "8f", 0.0698, 0.3236, 0.1935], ["O", "8f", 0.0976, 0.3986, 0.9019], ["O", "8f", 0.1575, 0.0309, 0.8341], ["O", "8f", 0.2251, 0.1281, 0.1627]], "relaxed_in": "r²SCAN", "starting_structure": "a calculated one from the Alexandria database"}, "values": {"electron_mass_mₑ": 2.0, "electron_masses_by_direction_mₑ": {"along b": 1.6, "at 2° from c": 1.7, "at 2° from the normal to the bc plane": 3.7}, "electron_density_of_states_mass_mₑ": 1.9, "effective_density_of_conduction_states_at_300_K_per_cm3": 6.4e+19, "conduction_bottom_at": "Γ", "distance_to_the_next_conduction_band_eV": 0.14, "hole_mass_mₑ": 9.6, "hole_masses_by_direction_mₑ": {"at 16° from the normal to the bc plane": 5.0, "along b": 14, "at 16° from c": 26}, "hole_density_of_states_mass_mₑ": 14, "effective_density_of_valence_states_at_300_K_per_cm3": 1.2e+21, "valence_top_at": "near k = (0, 0.36, 0)", "distance_to_the_next_valence_band_eV": 0.0}, "ground_state": {"method": "r²SCAN", "program": "dft", "energy_above_hull_meV_per_atom": 0, "magnetic_order": "none"}, "run_times": {"this_property": ["r²SCAN single point with band energies, 6 runs (26 atoms, 24 k-points): from 5 s (bands at 12 k-points) to 44 s (bands at 320 k-points) on 16 vCPUs (AMD EPYC), summing to 2.5 min.", "r²SCAN single point with band energies (26 atoms, 24 k-points, bands at 1 k-point): 10 s on 4 vCPUs (AMD EPYC).", "BoltzTraP2, band interpolation and Boltzmann transport (26 atoms, 12 bands, 453 irreducible k-points): 31 s on 4 vCPUs (AMD EPYC).", "Together these used 42 vCPU-minutes."]}}